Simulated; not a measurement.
{"formula": "Ca4MnO5", "space_group": "I4/m", "property": "lattice thermal conductivity", "of": {"temperature_K": 300}, "method": {"name": "the phonons' Boltzmann equation with three-phonon, four-phonon and isotope scattering but none by spins, and wave-like tunnelling between branches, on forces from r²SCAN+U", "program": "The DFT code, phono3py 4.13 and FourPhonon 1.3, with our own scripts for the force constants", "known_error": "In our tests near 300 K, some in PBEsol, crystals that were too anharmonic for this method or had imaginary modes came out at 0.3 to 4 times the measured value."}, "notes": ["The crystal is taken as perfectly ordered, and any mixing of its elements on one kind of site, as in a solid solution, would usually lower the conductivity, and greatly if their masses differ widely.", "An element's sites are numbered in the order in which the structure lists them.", "Wavevectors q are in the reciprocal axes of the conventional cell. After ≡ comes the shortest equivalent one.", "The remaining notes are on the crystal's structure and ground state.", "In our tests on oxides of divalent Mn or Ni, the gap in r²SCAN with a U was mostly too narrow, by up to 1.8 eV.", "r²SCAN+U can choose the wrong magnetic order, or give one to a crystal that really has none."], "caution": "Some of these results are doubtful; see the notes after them.", "values": {"conductivity_W_per_m_K": null}, "structure": {"cell": {"a": 7.456, "c": 4.746}, "sites": [["Ca", "8h", 0.2027, 0.3994, 0], ["Mn", "2a", 0, 0, 0], ["O", "2b", 0, 0, 0.5], ["O", "8h", 0.0959, 0.7076, 0]], "relaxed_in": "r²SCAN+U (U = 1.7 eV on Mn)", "starting_structure": "a calculated one from the Alexandria database"}, "ground_state": {"method": "r²SCAN+U", "program": "dft", "energy_above_hull_meV_per_atom": 16, "magnetic_order": "antiferromagnetic"}, "notes_on_the_results": {"notes": ["The conductivity isn't settled, since at 300 K the calculated widths of its phonons are on average 10.6% of their frequencies, and we trust this perturbation theory only up to 8%. Without four-phonon scattering, whose calculated rates are unsure once they are so high, the mean width would be 6.3%. The fitted force constants give no imaginary phonon.", "The solution itself came to 3.12 W/(m K), as a mean over directions. That and the figures below may be far off, and count as no values. In our tests, crystals that were too anharmonic mostly came out at 0.4 to 0.9 times their measured conductivities, but CuI at 4 times. The force constants were fitted to the forces in 32 randomly displaced supercells, with Born charges found by perturbation theory with PBEsol+U, on the crystal as relaxed in that, with a U of 3.9 eV on Mn.", "By direction, the solution came to 2.97 W/(m K) in the plane of a and b, and 3.42 along c.", "The forces are those of the antiferromagnetic state that was calculated, at 0 K. Its spins then have less symmetry than the crystal, so the fit averages the force constants over their domains, and misses the harmonic forces by 0.7%. Heat that the spins carry is left out, and so is their scattering of phonons. That scattering would lower the lattice's part, above all where the spins are disordered. In our test at 300 K, MnF₂, MnO and MnTe, and NiO and Fe₂O₃ with a U, came out at 0.7 to 1.4 times their measured conductivities, but Cr₂O₃ at 3.4 times.", "The heat capacity is 2.65 MJ/(m³ K). In displacements as large as classical thermal motion's, the cubic forces are 14% of the harmonic ones. The strongest bonds set that figure, which says little of a loosely held atom. Over all the modes, most of which carry little heat, the phonons' widths are on average 10.6% of their frequencies, and would be 6.3% without four-phonon scattering. Four-phonon collisions make 24% of the scattering of those that carry the heat.", "Half of the heat is carried by phonons below 163 cm⁻¹, and nine tenths below 360, in a spectrum that reaches 557. Half is carried by free paths of over 4.3 nm, in modes that hold 2.0% of the heat capacity. Half is carried by phonons that are faster than 3.5 km/s, and half by those that live longer than 1.5 ps. These medians follow whichever modes still carry the heat, so more scattering can raise them.", "By frequency, in steps of 50 cm⁻¹ from zero, the shares of the heat are 21, 18, 9, 10, 12, 8, 11, 3 and 4%, with 4% above 450. By branch, counted from the lowest at each wavevector, the first 6 carry 11, 26, 4, 8, 2 and 3%, and the other 24 together 46%.", "These are the 8 modes with the largest shares of the heat on this mesh of 882 wavevectors, each with its number of equivalent wavevectors, its frequency, speed and lifetime, and their joint share: branch 2 at q = (0, 0, 1/9), ×2, 36 cm⁻¹, 4.5 km/s, 58 ps, 7.2%; branch 1 at q = (0, 0, 1/9), ×2, 36 cm⁻¹, 4.5 km/s, 58 ps, 7.2%; branch 2 at q = (1/7, 0, 0), ×4, 29 cm⁻¹, 4.5 km/s, 21 ps, 3.9%; branch 4 at q = (1/7, 1/7, 0), ×4, 70 cm⁻¹, 7.5 km/s, 7.3 ps, 3.4%; branch 2 at q = (2/7, 1/7, 0), ×4, 64 cm⁻¹, 4.2 km/s, 17 ps, 2.1%; branch 3 at q = (1/7, 0, 1/9), ×8, 77 cm⁻¹, 7.2 km/s, 1.8 ps, 1.8%; branch 1 at q = (1/7, 0, 1/9), ×8, 45 cm⁻¹, 4.4 km/s, 4.5 ps, 1.6%; branch 2 at q = (1/7, 1/7, 0), ×4, 40 cm⁻¹, 4.4 km/s, 9.4 ps, 1.5%. The modes nearest Γ also stand for the longer waves that the mesh misses, so their shares, and those of the lowest frequencies, depend on the mesh. The four-phonon rates are sampled at random, so the lifetime and share of a mode that is scattered mostly that way can be far off.", "It would be 57% higher without four-phonon scattering, 1% higher with one isotope of each element, and the same by relaxation times. The rise without four-phonon scattering is more than those collisions' share suggests, partly since it rests on modes with little other scattering, which are sampled coarsely. Tunnelling between modes gives 20% of it, or 0.63 W/(m K), which is left out of the shares of the heat above. Our own correction for the longest sound waves, which phono3py's mesh samples poorly, gives 10% of the conductivity. In grains of 100 nm, whose walls scatter every phonon, it is 2.61 W/(m K), or 84% as much. That includes 0.63 W/(m K) of tunnelling, which was calculated again with the walls' scattering added to the modes' widths. Of the heat in those grains, tunnelling aside, half is carried below 204 cm⁻¹ and nine tenths below 402, and the lowest three branches carry 29%. With tunnelling, the conductivity within such a grain is 2.68 W/(m K) along a, 2.68 along b and 2.46 along c. Tunnelling isn't calculated again for the mean values without four-phonon scattering and with one isotope of each element, but is held at 0.63 W/(m K).", "By the fitted force constants, the lowest optical mode at Γ is 54 cm⁻¹, moving the atoms mostly along c, with 59% of its kinetic energy on Mn and 39% on O (35% on O1); and the lowest mode of the waves that double the cell, at the zone-boundary point q = (0, 0, 1) ≡ (1, 0, 0), is 52 cm⁻¹, moving the atoms mostly along c, with 75% of its kinetic energy on Mn and 25% on O (25% on O1). A mode can be low because its atoms are heavy, so these shares needn't show which atom is held most loosely.", "At 300 K its phonons are strongly damped. Heat then also shifts their frequencies, which is left out, and can change the value by a third or more.", "A separate calculation of its harmonic spectrum, by frozen waves, found no imaginary mode at its own wavevectors."]}, "run_times": {"this_property": ["Drawing of randomly displaced supercells: 4 s on 4 vCPUs (AMD EPYC).", "r²SCAN+U single point, 36 runs (spin-polarised): from 35 s (120 atoms, 4 k-points) to 2.5 min (200 atoms, 4 k-points) on 16 vCPUs, summing to 43 min.", "PBEsol+U single point, 2 runs (40 atoms, spin-polarised): 29 s (3×3×3 k-mesh) and 52 s (72 k-points) on 4 vCPUs (Intel Xeon 6975P-C).", "PBEsol+U relaxation (40 atoms, 3×3×3 k-mesh, spin-polarised, 5 steps): 26 s on 4 vCPUs (Intel Xeon 6975P-C).", "PBEsol+U single point with band energies, 3 runs (40 atoms, 72 k-points, spin-polarised): from 75 s (bands at 16 k-points) to 2.5 min (bands at 28 k-points) on 4 vCPUs, summing to 5.5 min.", "PBEsol+U DFPT permittivity and Born charges with their ground state (40 atoms, 3×3×3 k-mesh, further k-points of its own for the field's response, spin-polarised): 50 s on 16 vCPUs (AMD EPYC).", "phono3py and FourPhonon, phonon Boltzmann transport with three-phonon scattering and randomly sampled four-phonon processes, after a fit of force constants to given forces (10 atoms, 882 three-phonon q-points): 3.0 min on 16 vCPUs (AMD EPYC).", "Together these used 13 vCPU-hours."]}}